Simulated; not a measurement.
{"title": "Co-reactant's ligand exchange, on amorphous InGaZnO₄ with 6.9 OH per nm²: first SiH₂(NEt₂)₂ binds at O–H and loses NEt₂ as HNEt₂; and in this step H₂O replaces the grafted group's NEt₂ with OH, releasing HNEt₂", "sort": "co-reactant's ligand exchange", "process": "Steps of this sort occur in a co-reactant's half-cycle of atomic layer deposition. These molecules and this surface are one of many combinations that were calculated for comparison, and need not be a working process.", "equation": "O–SiH₂(NEt₂)* + H₂O → O–SiH₂(OH)* + HNEt₂", "notation": "A star marks what is bound to the surface. The atoms before a grafted atom count the surface's hydrogens that its ligands have taken, and it may be bonded to more. NEt₂ is diethylamido.", "surface": "amorphous InGaZnO₄ with 6.9 OH per nm², carrying the product of O–H* + SiH₂(NEt₂)₂ → O–SiH₂(NEt₂)* + HNEt₂. Its Si atom is bonded to one O of the face's own", "molecules": ["SiH₂(NEt₂)₂, bis(diethylamino)silane (BDEAS)", "H₂O, water", "HNEt₂, diethylamine"], "series": [{"series": "on several surfaces: first SiH₂(NEt₂)₂ binds at X–H and loses NEt₂ as HNEt₂; and in this step H₂O replaces the grafted group's NEt₂ with OH, releasing HNEt₂", "what_changes": "the surface", "here": "amorphous InGaZnO₄ with 6.9 OH per nm²"}, {"series": "on amorphous InGaZnO₄ with 6.9 OH per nm²: first SiH₂L₂ binds at O–H and loses L as HL; and in this step H₂O replaces the grafted group's L with OH, releasing HL", "what_changes": "the ligand L", "here": "NEt₂"}], "method": {"slab": "The slab was cut from a glass that the learned potential PET-MAD-S 1.6 quenched from the melt, and that r²SCAN+rVV10 relaxed to zero stress. Its lower part is held, and carries three split water molecules. That potential placed the water, and annealed the slab, and r²SCAN+rVV10 then chose among several forms. This is one patch of 1.2 nm² of one glass, whose sites differ from each other and from other patches'. For this record DFT relaxed all but the 49 held atoms of the slab's 122 (Ga₁₂In₁₂Zn₁₂SiC₄H₂₅NO₅₅), in a periodic cell of 10.83 by 10.76 Å at 88° (1.16 nm²) that is 30 Å high.", "dft": "Plane-wave PAW DFT in our DFT code, with a cutoff of 540 eV (around which the plane waves fade out), the Γ point alone, Gaussian smearing of 0.01 eV and a dipole correction. Each gas is one molecule in a box, at the same cutoff. Structures were converged on r²SCAN+rVV10's own forces, to 0.03 eV/Å unless a doubt says otherwise, by our optimiser, in which a learned potential only chooses the next point. Each energy is then a single point with a search for lower electronic states, magnetic ones included. The values in HSE06-D3(BJ), rev-vdW-DF2, RPBE and ωB97M-V are such single points on r²SCAN+rVV10's structures, and not those methods' own minima or saddles. RPBE has no dispersion term, so can put a state that dispersion binds, as it does a large adsorbed molecule, far too high.", "search": "Paths were searched with the potential PET-MAD (PET-MAD-S 1.6, learned from r²SCAN without spin), with D3(BJ) added. From 3 choices of reacting atoms it relaxed 208 poses with the bonds half made, tried to climb from 31 of them to saddles, and drove the bonds from 20 other starts, and found 34 paths, repeats included. The choices were of these sorts: at the grafted Si, with the molecule's hydrogen going straight to the NEt₂; at the grafted Si, with the molecule's proton passed on by an OH bonded to one Ga and one In. A second learned potential made 139 further searches for saddles and relaxed 200 poses of the adsorbed gas. 7 of the lowest paths were then tried in DFT. The record gives one that runs downhill from the gas if there is one, and otherwise the lowest, preferring those without side reactions. Each saddle has a negative curvature in DFT, and was followed down on both sides. A lower path, or another reaction altogether, may exist. Any barrier between the gas and the path's start wasn't searched for in DFT.", "zero_point_terms": "They are harmonic, from the vibrations of 18 atoms at and around the reacting bonds, with all the others held. Each is for r²SCAN+rVV10's own states, and needn't suit a method whose value is between others. None is given for a value whose free molecule isn't wholly among those atoms.", "warnings": "The optimiser's points go through the program's interface for dynamics, which can warn of a trajectory's energy whenever the search jumps to an unrelated structure. A real change of electronic state at a given structure shows against its single point, and is then listed as a doubt."}, "known_errors": ["This sort of step missed our check against measurements. Against 4 measured apparent activation energies, of silanes with silica's OH and of water with Al–CH₃, with zero-point terms added, r²SCAN+rVV10 was off by 0.27 eV on average (31% of their mean size), and too low in 2. On the same structures the error was 0.26 eV (30%) in HSE06-D3(BJ), 0.28 eV (33%) in rev-vdW-DF2, 0.48 eV (56%) in RPBE. Of 5 differences over 0.3 eV between those cases, r²SCAN+rVV10 had the right sign in 3, and was off by 0.45 eV (55%) on average. One reference was measured in supercritical CO₂, and one is our slope through two measured rates. No barrier of a metal precursor, or on a nitride, was checked. As a rough test of energies, one molecule's ligand exchanges in r²SCAN+rVV10 released this share of a whole cycle's measured heat, which includes the film's condensation: 72% for Al₂O₃.", "In 97 random steps of this kind, searched with one potential, a second search with twice the tries found a path more than 0.1 eV lower, or one with no barrier, in 16, where barriers averaged 0.9 eV. Three slower ones hadn't ended, and neither search can find a mechanism that wasn't among its routes.", "On our structures, mostly of non-metals, VASP's single points repeated 133 of r²SCAN+rVV10's barriers to 0.008 eV on average (1% of their mean size), and 159 reaction energies to 0.012 eV (1%). A finer k-mesh moved such values by under 0.01 eV on average (under 1%), and by 0.17 eV at most.", "Energies are electronic ones, extrapolated to no smearing, with no zero-point, thermal or entropy terms and no spin–orbit coupling. They hold for this slab and coverage, and the slab's size wasn't varied for this case."], "doubts": ["Some of these results are doubtful; see the notes after them."], "reacting_bonds": {"site_and_mechanism": "at the grafted Si, with the molecule's proton passed on by an OH bonded to one Ga and one In", "bonds_to_form": ["Si105–O123", "H124–O76", "H104–N110"], "bonds_to_break": ["O123–H124", "O76–H104"], "bonds_free_to_break_or_stay": ["Si105–N110"]}, "outcome": "Three saddles were found on the path. The path's largest rise is from the path's end to the products apart.", "values": [{"quantity": "barrier", "definition": "The energy of saddle 2 less that of the adsorbed complex. It's the path's largest rise from a minimum to a later saddle. The path itself starts 0.24 eV above the latter, and no barrier between those two was calculated.", "eV": {"r²SCAN+rVV10": 0.73, "HSE06-D3(BJ)": 0.87, "rev-vdW-DF2": 0.67, "RPBE": 0.73, "ωB97M-V": 0.83}, "agreement": "The slab's 4 methods with dispersion span 0.20 eV, or 27% of r²SCAN+rVV10's value.", "zero_point_term_to_add_eV": {"r²SCAN+rVV10": 0.05}}, {"quantity": "saddle's energy from the gas", "definition": "The energy of saddle 2 less that of the reactants apart. It's negative where the saddle lies below the gas's level.", "eV": {"r²SCAN+rVV10": -0.11, "HSE06-D3(BJ)": 0.07, "rev-vdW-DF2": -0.09, "RPBE": 0.41, "ωB97M-V": 0.05}, "agreement": "The slab's 4 methods with dispersion disagree on the sign, and span 0.18 eV, or 164% of r²SCAN+rVV10's value. RPBE, without dispersion, has the opposite sign to r²SCAN+rVV10.", "zero_point_term_to_add_eV": {"r²SCAN+rVV10": 0.17}}, {"quantity": "reverse barrier", "definition": "The energy of saddle 2 less that of the path's end. It's the largest such rise on the way back from the path's end.", "eV": {"r²SCAN+rVV10": 1.0, "HSE06-D3(BJ)": 1.06, "rev-vdW-DF2": 0.91, "RPBE": 1.11, "ωB97M-V": 1.07}, "agreement": "The slab's 4 methods with dispersion span 0.16 eV, or 16% of r²SCAN+rVV10's value.", "zero_point_term_to_add_eV": {"r²SCAN+rVV10": 0.04}}, {"quantity": "largest rise", "definition": "Each method's own largest rise from one state to a later one, between the reactants and the products, among the states that it calculated. In r²SCAN+rVV10 it's from the path's end to the products apart.", "eV": {"r²SCAN+rVV10": 0.76, "HSE06-D3(BJ)": 0.87, "rev-vdW-DF2": 0.68, "RPBE": 0.73, "ωB97M-V": 0.83}, "agreement": "The slab's 4 methods with dispersion span 0.19 eV, or 25% of r²SCAN+rVV10's value."}, {"quantity": "adsorption energy", "definition": "The energy of the adsorbed complex less that of the reactants apart. It's negative where the gas binds, before it reacts. Only places near the reacting sites were searched.", "eV": {"r²SCAN+rVV10": -0.84, "HSE06-D3(BJ)": -0.8, "rev-vdW-DF2": -0.76, "RPBE": -0.32, "ωB97M-V": -0.78}, "agreement": "The slab's 4 methods with dispersion agree on the sign, and span 0.08 eV, or 10% of r²SCAN+rVV10's value. RPBE, without dispersion, has the same sign as r²SCAN+rVV10.", "zero_point_term_to_add_eV": {"r²SCAN+rVV10": 0.11}}, {"quantity": "reaction energy", "definition": "The energy of the products apart less that of the reactants apart. It's negative where the step releases energy. The surface after was relaxed from this path's end, and may not be in its lowest form.", "eV": {"r²SCAN+rVV10": -0.35, "HSE06-D3(BJ)": -0.19, "rev-vdW-DF2": -0.31, "RPBE": -0.95, "ωB97M-V": -0.27}, "agreement": "The slab's 4 methods with dispersion agree on the sign, and span 0.16 eV, or 46% of r²SCAN+rVV10's value. RPBE, without dispersion, has the same sign as r²SCAN+rVV10."}, {"quantity": "reaction energy to the lowest product found", "definition": "The same equation's energy, to the lowest product of a separate search over sites and conformers, which a learned potential proposed and DFT relaxed. No path to that product was calculated. This case's series take this value. Its route or site, before it relaxed: at the grafted Si, with the molecule's proton passed on by an OH bonded to one Ga and one In. In it O82 is bonded to H124, Ga84 and In63; Si105 is bonded to H107, H106, O66 and O123; O123 is bonded to H125 and Si105; H124 is bonded to O82. It's the lower of the two in r²SCAN+rVV10, but in RPBE the product of the plain reaction energy lies lower.", "eV": {"r²SCAN+rVV10": -0.49, "HSE06-D3(BJ)": -0.4, "rev-vdW-DF2": -0.42, "RPBE": -0.85, "ωB97M-V": -0.41}, "agreement": "The slab's 4 methods with dispersion agree on the sign, and span 0.09 eV, or 18% of r²SCAN+rVV10's value. RPBE, without dispersion, has the same sign as r²SCAN+rVV10."}, {"quantity": "reaction energy before anything leaves", "definition": "The energy of the path's end less that of the reactants apart.", "eV": {"r²SCAN+rVV10": -1.11, "HSE06-D3(BJ)": -1.0, "rev-vdW-DF2": -1.0, "RPBE": -0.69, "ωB97M-V": -1.02}, "agreement": "The slab's 4 methods with dispersion agree on the sign, and span 0.11 eV, or 10% of r²SCAN+rVV10's value. RPBE, without dispersion, has the same sign as r²SCAN+rVV10.", "zero_point_term_to_add_eV": {"r²SCAN+rVV10": 0.13}}, {"quantity": "desorption energy of what leaves", "definition": "The energy of the products apart less that of the path's end. It includes the surface's relaxation afterwards, and no barrier to it was searched for.", "eV": {"r²SCAN+rVV10": 0.76, "HSE06-D3(BJ)": 0.8, "rev-vdW-DF2": 0.68, "RPBE": -0.26, "ωB97M-V": 0.75}, "agreement": "The slab's 4 methods with dispersion agree on the sign, and span 0.12 eV, or 16% of r²SCAN+rVV10's value. RPBE, without dispersion, has the opposite sign to r²SCAN+rVV10."}], "rate_constants": {"about": "log₁₀ of rates in s⁻¹ over one saddle at one site, by harmonic transition-state theory. Each takes its method's energies, and r²SCAN+rVV10's quantum vibrations of the atoms that the zero-point terms cover, with those under 50 cm⁻¹ raised to that. The spread is that of the methods with dispersion. It isn't the whole error, since tunnelling, other paths, anharmonic motion and the other atoms' entropy are left out. None is given where a barrier is too low for the theory, or from a molecule that the method binds by under 3kT. They haven't been checked against measurements, and aren't rates of growth or etching.", "tables": [{"of": "From the gas over saddle 2. It's for a free site and an ideal gas at 1 Torr, and holds while adsorbed molecules mostly desorb again. None is given where they would mostly fill the site.", "rates": [{"celsius": 100, "log10_per_second": {"r²SCAN+rVV10": 0.9, "HSE06-D3(BJ)": -1.4, "rev-vdW-DF2": 0.7, "RPBE": -6.1, "ωB97M-V": -1.2}, "spread_in_decades": 2.3}, {"celsius": 200, "log10_per_second": {"r²SCAN+rVV10": 0.9, "HSE06-D3(BJ)": -0.9, "rev-vdW-DF2": 0.8, "RPBE": -4.6, "ωB97M-V": -0.7}, "spread_in_decades": 1.8}, {"celsius": 300, "log10_per_second": {"r²SCAN+rVV10": 0.9, "HSE06-D3(BJ)": -0.6, "rev-vdW-DF2": 0.8, "RPBE": -3.6, "ωB97M-V": -0.4}, "spread_in_decades": 1.5}, {"celsius": 400, "log10_per_second": {"r²SCAN+rVV10": 0.9, "HSE06-D3(BJ)": -0.4, "rev-vdW-DF2": 0.8, "RPBE": -2.9, "ωB97M-V": -0.2}, "spread_in_decades": 1.3}]}, {"of": "From the adsorbed complex over saddle 2. The molecule can desorb instead, so this doesn't rank gases by how readily they react.", "rates": [{"celsius": 100, "log10_per_second": {"r²SCAN+rVV10": 1.3, "HSE06-D3(BJ)": -0.6, "rev-vdW-DF2": 2.1, "RPBE": 1.3, "ωB97M-V": 0.0}, "spread_in_decades": 2.7}, {"celsius": 200, "log10_per_second": {"r²SCAN+rVV10": 3.5, "HSE06-D3(BJ)": 2.0, "rev-vdW-DF2": 4.1, "RPBE": 3.5, "ωB97M-V": 2.5}, "spread_in_decades": 2.1}, {"celsius": 300, "log10_per_second": {"r²SCAN+rVV10": 4.9, "HSE06-D3(BJ)": 3.6, "rev-vdW-DF2": 5.4, "RPBE": 4.9, "ωB97M-V": 4.0}, "spread_in_decades": 1.8}, {"celsius": 400, "log10_per_second": {"r²SCAN+rVV10": 5.8, "HSE06-D3(BJ)": 4.8, "rev-vdW-DF2": 6.3, "RPBE": 5.9, "ωB97M-V": 5.1}, "spread_in_decades": 1.5}]}, {"of": "Backwards from the path's end over saddle 2. The molecule can desorb instead, so this doesn't rank gases by how readily they react.", "rates": [{"celsius": 100, "log10_per_second": {"r²SCAN+rVV10": -2.1, "HSE06-D3(BJ)": -3.0, "rev-vdW-DF2": -0.8, "RPBE": null, "ωB97M-V": -3.1}, "spread_in_decades": 2.3}, {"celsius": 200, "log10_per_second": {"r²SCAN+rVV10": 0.8, "HSE06-D3(BJ)": 0.2, "rev-vdW-DF2": 1.8, "RPBE": null, "ωB97M-V": 0.1}, "spread_in_decades": 1.7}, {"celsius": 300, "log10_per_second": {"r²SCAN+rVV10": 2.7, "HSE06-D3(BJ)": 2.2, "rev-vdW-DF2": 3.6, "RPBE": null, "ωB97M-V": 2.1}, "spread_in_decades": 1.5}, {"celsius": 400, "log10_per_second": {"r²SCAN+rVV10": 4.1, "HSE06-D3(BJ)": 3.6, "rev-vdW-DF2": 4.8, "RPBE": null, "ωB97M-V": 3.5}, "spread_in_decades": 1.3}]}]}, "notes": ["Where two minima follow each other on the path, the saddle between them wasn't located. They can differ in conformation or in bonding."], "states": {"about": "All of these are r²SCAN+rVV10's, unless a key names another method. An atom's number is its place in the cell, and a bonded neighbour is any atom within about 1.3 times the sum of the covalent radii, which at a saddle can be a mere contact. Energies count from the surface before the step, with any arriving gas far away. An imaginary wavenumber is from DFT's curvature along a direction that the optimiser's model gave, so its size is a lower limit. Stiff vibrations are the harmonic ones above 1300 cm⁻¹, of the atoms around the reacting bonds alone. A slab's gap and edges are those of the whole thin slab at its k-points, surface states and underside included, so they aren't the material's own. Where a molecule has no bound empty level, its LUMO is a state of its box. The dipole is the whole cell's, and is positive where its positive end is on top.", "in_order": [{"state": "the surface before the step", "is": "a minimum", "lengths_Å": {"H104–N110": 1.97, "O76–H104": 0.99, "Si105–N110": 1.72}, "bonded_neighbours_Å": {"O76": "H104 0.99, Ga65 1.87, In63 2.17", "H104": "O76 0.99", "Si105": "H107 1.49, H106 1.50, O66 1.62, N110 1.72", "N110": "C111 1.47, C109 1.47, Si105 1.72"}, "bader_charges_e": {"O76": -1.29, "H104": 0.61, "Si105": 3.05, "N110": -1.53}, "gap_eV": {"r²SCAN+rVV10": 1.89, "HSE06-D3(BJ)": 3.02}, "band_edges_from_the_vacuum_eV": {"r²SCAN+rVV10": {"highest_filled": -5.59, "lowest_empty": -3.7}, "HSE06-D3(BJ)": {"highest_filled": -6.42, "lowest_empty": -3.4}}, "dipole_e_Å": -0.18}, {"state": "the arriving gas", "is": "a molecule of H₂O", "lengths_Å": {"O123–H124": 0.96}, "stiff_vibrations_per_cm": [1642, 3811, 3913], "bonded_neighbours_Å": {"O123": "H124 0.96, H125 0.96", "H124": "O123 0.96"}, "bader_charges_e": {"O123": -1.13, "H124": 0.57}, "homo_lumo_gap_eV": {"r²SCAN+rVV10": 7.22, "HSE06-D3(BJ)": 7.97}}, {"state": "the adsorbed complex", "is": "a minimum off the path, the lowest that was found with the gas whole, which may lie at another site", "energy_eV": -0.84, "lengths_Å": {"O123–H124": 0.98, "O123–H104": 1.67, "H125–O97": 1.82}, "bonded_neighbours_Å": {"O97": "H98 0.97, Ga83 1.82", "H104": "O76 1.00", "O123": "H124 0.98, H125 0.98", "H124": "O123 0.98", "H125": "O123 0.98"}, "bader_charges_e": {"O97": -1.26, "H104": 0.64, "O123": -1.25, "H124": 0.61, "H125": 0.64, "sum over the atoms from the gas": -0.01}, "gap_eV": {"r²SCAN+rVV10": 1.35, "HSE06-D3(BJ)": 2.26}, "dipole_e_Å": -0.33}, {"state": "the path's start", "is": "a minimum", "energy_eV": -0.6, "lengths_Å": {"Si105–O123": 3.78, "H124–O76": 1.98, "H104–N110": 1.62, "O123–H124": 0.97, "O76–H104": 1.04, "Si105–N110": 1.77}}, {"state": "saddle 1", "is": "a saddle", "energy_eV": -0.57, "lengths_Å": {"Si105–O123": 3.75, "H124–O76": 1.91, "H104–N110": 1.32, "O123–H124": 0.97, "O76–H104": 1.19, "Si105–N110": 1.8}, "angles_deg": {"H124–O123–Si105": 77, "N110–Si105–O123": 68, "O123–H124–O76": 162, "H104–O76–H124": 84, "O76–H104–N110": 177, "Si105–N110–H104": 115}, "imaginary_wavenumber_per_cm": 589, "bonded_neighbours_Å": {"O76": "H104 1.19, Ga65 1.85, In63 2.14", "H104": "O76 1.19, N110 1.32", "Si105": "H106 1.48, H107 1.49, O66 1.60, N110 1.80", "N110": "H104 1.32, C111 1.49, C109 1.50, Si105 1.80", "O123": "H125 0.97, H124 0.97", "H124": "O123 0.97"}, "bader_charges_e": {"O76": -1.29, "H104": 0.58, "Si105": 3.04, "N110": -1.44, "O123": -1.21, "H124": 0.6}, "gap_eV": {"r²SCAN+rVV10": 1.91, "HSE06-D3(BJ)": 3.05}, "dipole_e_Å": -0.06}, {"state": "intermediate 1", "is": "a minimum", "energy_eV": -0.62, "lengths_Å": {"Si105–O123": 3.75, "H124–O76": 1.82, "H104–N110": 1.1, "O123–H124": 0.98, "O76–H104": 1.53, "Si105–N110": 1.83}}, {"state": "saddle 2", "is": "a saddle", "energy_eV": -0.11, "lengths_Å": {"Si105–O123": 2.2, "H124–O76": 1.62, "H104–N110": 1.06, "O123–H124": 1.02, "O76–H104": 1.65, "Si105–N110": 1.93}, "angles_deg": {"H124–O123–Si105": 112, "N110–Si105–O123": 78, "O123–H124–O76": 157, "H104–O76–H124": 67, "O76–H104–N110": 172, "Si105–N110–H104": 108}, "imaginary_wavenumber_per_cm": 123, "bonded_neighbours_Å": {"O76": "Ga65 1.83, In63 2.10", "H104": "N110 1.06", "Si105": "H107 1.48, H106 1.51, O66 1.63, O123 2.20, N110 1.93", "N110": "H104 1.06, C111 1.50, C109 1.51, Si105 1.93", "O123": "H125 0.98, H124 1.02, Si105 2.20", "H124": "O123 1.02"}, "bader_charges_e": {"O76": -1.3, "H104": 0.49, "Si105": 3.02, "N110": -1.33, "O123": -1.28, "H124": 0.63}, "gap_eV": {"r²SCAN+rVV10": 1.87, "HSE06-D3(BJ)": 3.0}, "dipole_e_Å": 0.04}, {"state": "intermediate 2", "is": "a minimum", "energy_eV": -0.91, "lengths_Å": {"Si105–O123": 1.67, "H124–O76": 0.97, "H104–N110": 1.02, "O123–H124": 1.92, "O76–H104": 2.66, "Si105–N110": 2.04}, "other_bonds_since_the_reactants": "Ga70–H106 formed"}, {"state": "intermediate 3", "is": "a minimum", "energy_eV": -0.92, "lengths_Å": {"Si105–O123": 1.67, "H124–O76": 0.97, "H104–N110": 1.02, "O123–H124": 1.91, "O76–H104": 2.93, "Si105–N110": 2.03}, "bonded_neighbours_Å": {"O76": "H124 0.97, Ga65 1.88, In63 2.21", "H104": "N110 1.02", "Si105": "H107 1.48, H106 1.67, O66 1.62, O123 1.67, N110 2.03", "N110": "H104 1.02, C111 1.49, C109 1.49, Si105 2.03", "O123": "H125 0.99, Si105 1.67", "H124": "O76 0.97"}, "bader_charges_e": {"O76": -1.28, "H104": 0.39, "Si105": 3.1, "N110": -1.17, "O123": -1.48, "H124": 0.61}, "gap_eV": {"r²SCAN+rVV10": 1.92, "HSE06-D3(BJ)": 3.06}, "dipole_e_Å": 0.29, "other_bonds_since_the_reactants": "Ga70–H106 formed"}, {"state": "saddle 3", "is": "a saddle", "energy_eV": -0.76, "lengths_Å": {"Si105–O123": 1.66, "H124–O76": 0.98, "H104–N110": 1.02, "O123–H124": 1.81, "O76–H104": 2.53, "Si105–N110": 2.77}, "angles_deg": {"H124–O123–Si105": 136, "N110–Si105–O123": 78, "O123–H124–O76": 147, "H104–O76–H124": 61, "O76–H104–N110": 140, "Si105–N110–H104": 103}, "imaginary_wavenumber_per_cm": 41, "bonded_neighbours_Å": {"O76": "H124 0.98, Ga65 1.86, In63 2.18", "H104": "N110 1.02", "Si105": "H107 1.47, H106 1.52, O66 1.62, O123 1.66", "N110": "H104 1.02, C111 1.47, C109 1.47", "O123": "H125 0.98, Si105 1.66", "H124": "O76 0.98"}, "bader_charges_e": {"O76": -1.3, "H104": 0.35, "Si105": 3.09, "N110": -1.04, "O123": -1.46, "H124": 0.64}, "gap_eV": {"r²SCAN+rVV10": 1.33, "HSE06-D3(BJ)": 2.34}, "dipole_e_Å": -0.46}, {"state": "the path's end", "is": "a minimum", "energy_eV": -1.11, "lengths_Å": {"Si105–O123": 1.66, "H124–O76": 1.02, "H104–N110": 1.02, "O123–H124": 4.24, "O76–H104": 2.77, "Si105–N110": 4.77}, "bonded_neighbours_Å": {"O76": "H124 1.02, Ga65 1.86, In63 2.19", "H104": "N110 1.02", "Si105": "H107 1.48, H106 1.49, O66 1.61, O123 1.66", "N110": "H104 1.02, C111 1.47, C109 1.48", "O123": "H125 0.98, Si105 1.66", "H124": "O76 1.02"}, "bader_charges_e": {"O76": -1.3, "H104": 0.36, "Si105": 3.09, "N110": -1.05, "O123": -1.47, "H124": 0.62}, "gap_eV": {"r²SCAN+rVV10": 1.85, "HSE06-D3(BJ)": 2.99}, "dipole_e_Å": -0.24}, {"state": "the surface after the step", "is": "a minimum", "lengths_Å": {"Si105–O123": 1.67, "H124–O76": 0.97, "O123–H124": 4.36}, "stiff_vibrations_per_cm": [2195, 2239, 3530, 3784], "bonded_neighbours_Å": {"O76": "H124 0.97, Ga65 1.88, In63 2.25", "Si105": "H107 1.48, H106 1.49, O66 1.61, O123 1.67", "O123": "H125 0.98, Si105 1.67, Ga70 2.30", "H124": "O76 0.97"}, "bader_charges_e": {"O76": -1.25, "Si105": 3.08, "O123": -1.46, "H124": 0.59}, "gap_eV": {"r²SCAN+rVV10": 1.84, "HSE06-D3(BJ)": 2.98}, "band_edges_from_the_vacuum_eV": {"r²SCAN+rVV10": {"highest_filled": -5.84, "lowest_empty": -4.0}, "HSE06-D3(BJ)": {"highest_filled": -6.65, "lowest_empty": -3.67}}, "dipole_e_Å": -0.36, "other_bonds_since_the_reactants": "Ga70–O123 formed"}, {"state": "the leaving gas", "is": "a molecule of C₄H₁₁N", "lengths_Å": {"H104–N110": 1.02}, "bonded_neighbours_Å": {"H104": "N110 1.02", "N110": "H104 1.02, C111 1.45, C109 1.45"}, "bader_charges_e": {"H104": 0.33, "N110": -1.04}, "homo_lumo_gap_eV": {"r²SCAN+rVV10": 5.15, "HSE06-D3(BJ)": 5.58}}]}, "structures": {"about": "Positions in Å of the reacting groups and the atoms that hold them, with the vacuum along +z. The slab is periodic in its plane, so two bonded atoms may be printed a cell apart. The minima and saddles are r²SCAN+rVV10's.", "the path's start": "In63 1.63 2.61 16.10; Ga65 4.72 3.27 14.74; O66 6.98 5.88 17.30; O76 3.73 3.15 16.31; H104 4.13 3.71 17.10; Si105 6.54 4.72 18.32; H106 7.11 3.39 17.94; H107 6.97 5.02 19.71; C108 4.16 6.87 19.17; C109 4.02 5.82 18.08; N110 4.78 4.56 18.32; C111 4.40 3.81 19.54; C112 2.99 3.26 19.55; H113 5.20 7.19 19.29; H114 3.79 6.52 20.14; H115 3.59 7.76 18.89; H116 2.97 5.56 17.93; H117 4.39 6.23 17.14; H118 5.11 2.98 19.63; H119 4.55 4.44 20.43; H120 2.25 4.05 19.42; H121 2.85 2.51 18.77; H122 2.80 2.77 20.51; O123 5.52 1.17 17.47; H124 4.75 1.68 17.15; H125 6.18 1.30 16.78", "saddle 1": "In63 1.73 2.63 16.09; Ga65 4.71 3.27 14.76; O66 6.99 5.87 17.32; O76 3.78 3.18 16.35; H104 4.27 3.79 17.25; Si105 6.54 4.67 18.28; H106 7.10 3.35 17.89; H107 6.90 4.94 19.70; C108 4.18 6.82 19.14; C109 4.01 5.79 18.04; N110 4.75 4.50 18.25; C111 4.39 3.76 19.50; C112 2.96 3.24 19.53; H113 5.22 7.11 19.27; H114 3.78 6.47 20.10; H115 3.63 7.72 18.86; H116 2.96 5.54 17.90; H117 4.38 6.20 17.10; H118 5.08 2.91 19.56; H119 4.58 4.40 20.36; H120 2.24 4.05 19.42; H121 2.78 2.49 18.76; H122 2.79 2.76 20.50; O123 5.49 1.17 17.45; H124 4.76 1.71 17.09; H125 6.17 1.24 16.76", "saddle 2": "In63 1.77 2.61 16.08; Ga65 4.67 3.24 14.75; O66 7.33 5.70 17.77; O76 3.79 3.14 16.35; H104 4.44 4.11 17.50; Si105 6.83 4.19 18.11; H106 7.82 3.43 17.26; H107 7.09 3.79 19.51; C108 4.89 7.02 19.14; C109 4.58 6.08 18.00; N110 4.97 4.64 18.25; C111 4.46 4.11 19.56; C112 2.95 4.09 19.68; H113 5.93 6.93 19.45; H114 4.24 6.86 20.00; H115 4.75 8.04 18.79; H116 3.51 6.07 17.77; H117 5.12 6.38 17.10; H118 4.86 3.10 19.67; H119 4.91 4.72 20.35; H120 2.50 5.07 19.54; H121 2.52 3.41 18.94; H122 2.68 3.73 20.67; O123 5.87 2.27 17.62; H124 4.95 2.41 17.22; H125 6.38 2.08 16.81", "saddle 3": "In63 1.56 2.57 16.10; Ga65 4.71 3.26 14.73; O66 7.10 5.75 17.55; O76 3.63 3.24 16.24; H104 3.93 5.30 17.67; Si105 6.87 4.38 18.39; H106 8.23 3.70 18.33; H107 6.54 4.54 19.81; C108 5.29 7.61 19.67; C109 4.51 7.06 18.49; N110 4.38 5.60 18.53; C111 3.61 5.06 19.65; C112 2.27 5.73 19.92; H113 6.28 7.14 19.73; H114 4.78 7.43 20.62; H115 5.42 8.68 19.55; H116 3.52 7.55 18.45; H117 5.04 7.30 17.58; H118 3.47 3.99 19.45; H119 4.24 5.12 20.55; H120 2.39 6.74 20.32; H121 1.67 5.80 19.01; H122 1.70 5.15 20.66; O123 5.89 3.23 17.70; H124 4.20 3.20 17.04; H125 6.29 2.87 16.89", "the path's end": "In63 1.59 2.56 16.06; Ga65 4.71 3.25 14.77; O66 7.65 5.52 17.95; O76 3.66 3.24 16.31; H104 2.52 5.49 17.43; Si105 7.91 4.03 18.51; H106 9.31 3.84 18.98; H107 6.95 3.73 19.59; C108 5.03 6.81 19.19; C109 4.03 6.67 18.06; N110 3.36 5.35 17.99; C111 2.87 4.85 19.29; C112 1.82 5.73 19.95; H113 5.73 5.98 19.20; H114 4.54 6.87 20.16; H115 5.60 7.73 19.04; H116 3.28 7.47 18.15; H117 4.54 6.82 17.10; H118 2.46 3.85 19.11; H119 3.74 4.72 19.95; H120 2.23 6.70 20.24; H121 0.98 5.91 19.27; H122 1.43 5.26 20.86; O123 7.78 2.88 17.32; H124 3.72 4.04 16.94; H125 6.93 2.74 16.87"}, "notes_on_the_results": {"doubts": ["Another proposed path, which might be lower, came to nothing in DFT. The path has a hump, at which no saddle was found."]}, "run_times": ["search for the lowest product with the learned potential PET-MAD and D3(BJ), 2 runs (125 to 138 atoms): 598 to 879 s each on 16 vCPUs (AMD EPYC).", "first guesses at the step's saddles with the learned potential PET-MAD and D3(BJ), 2 runs (125 to 138 atoms): 709 to 725 s each on 16 vCPUs (AMD EPYC).", "relaxations with a learned potential, and not DFT, 3 runs (109 to 125 atoms): 43 to 57 s each on one shared H100.", "checks of the proposed structures with the learned potential PET-MAD and D3(BJ), 3 runs (125 to 138 atoms): 83 to 244 s each on 8 vCPUs (AMD EPYC, Intel Xeon).", "r²SCAN+rVV10 relaxation in our DFT code, with the learned potential PET-MAD choosing the steps, 15 runs (105 to 125 atoms): 30 to 159 s each on 16 vCPUs (AMD EPYC, Intel Xeon).", "r²SCAN+rVV10 single point in our DFT code, with a search for lower electronic states, 23 runs (105 to 125 atoms): 55 to 282 s each on 16 vCPUs (AMD EPYC, Intel Xeon, Intel Xeon 6975P-C).", "r²SCAN+rVV10 relaxation of a molecule in our DFT code, with the learned potential PET-MAD choosing the steps (33 atoms): 34 s on 16 vCPUs (AMD EPYC).", "r²SCAN+rVV10 single point of a molecule in our DFT code, with a search for lower electronic states (33 atoms): 33 s on 16 vCPUs (AMD EPYC).", "search for the step's paths with the learned potential PET-MAD and D3(BJ) (125 atoms): 8,479 s on 16 vCPUs (AMD EPYC).", "searches for saddles and their ends with a learned potential, and not DFT, 3 runs (125 atoms): 21 to 440 s each on one shared H100.", "turning groups about their bonds, with no energies: 3 s on 4 vCPUs (AMD EPYC).", "r²SCAN+rVV10 relaxation of a molecule in our DFT code, with the learned potential PET-MAD choosing the steps, 3 runs (3 to 16 atoms): 12 to 45 s each on 8 vCPUs (AMD EPYC).", "r²SCAN+rVV10 single point of a molecule in our DFT code, with a search for lower electronic states, 3 runs (3 to 16 atoms): 15 to 56 s each on 8 vCPUs (AMD EPYC).", "r²SCAN+rVV10 search for saddles and their ends in our DFT code, with the learned potential PET-MAD choosing the steps, 2 runs (125 atoms): 3,784 to 4,964 s each on 16 vCPUs (AMD EPYC, Intel Xeon).", "rev-vdW-DF2 single point in our DFT code, with a search for lower electronic states, 2 runs (109 to 122 atoms): 51 to 63 s each on 16 vCPUs (AMD EPYC, Intel Xeon).", "RPBE single point in our DFT code, with a search for lower electronic states, 2 runs (109 to 122 atoms): 49 to 60 s each on 16 vCPUs (Intel Xeon).", "HSE06-D3(BJ) single point in our DFT code, with a search for lower electronic states, 2 runs (109 to 122 atoms): 16 to 17 s each on one H100.", "ωB97M-V single point in our DFT code, with a search for lower electronic states, 2 runs (109 to 122 atoms): 41 to 42 s each on one H100.", "rev-vdW-DF2 single point of a molecule in our DFT code, with a search for lower electronic states, 2 runs (3 to 16 atoms): 11 to 130 s each on 8 vCPUs (AMD EPYC, Intel Xeon).", "RPBE single point of a molecule in our DFT code, with a search for lower electronic states, 2 runs (3 to 16 atoms): 6 to 25 s each on 8 vCPUs (AMD EPYC, Intel Xeon).", "HSE06-D3(BJ) single point of a molecule in our DFT code, with a search for lower electronic states, 2 runs (3 to 16 atoms): 12 to 72 s each on 8 vCPUs (AMD EPYC, Intel Xeon).", "ωB97M-V single point of a molecule in our DFT code, with a search for lower electronic states, 2 runs (3 to 16 atoms): 34 to 197 s each on 8 vCPUs (AMD EPYC, Intel Xeon).", "rev-vdW-DF2 single points on 7 structures in our DFT code, with a search for lower electronic states (125 atoms): 371 s on 16 vCPUs (AMD EPYC).", "RPBE single points on 7 structures in our DFT code, with a search for lower electronic states (125 atoms): 295 s on 16 vCPUs (Intel Xeon).", "HSE06-D3(BJ) single points on 7 structures in our DFT code, with a search for lower electronic states (125 atoms): 216 s on one H100.", "ωB97M-V single points on 7 structures in our DFT code, with a search for lower electronic states (125 atoms): 198 s on one H100.", "r²SCAN+rVV10 force constants by finite differences in our DFT code, 8 runs (109 to 125 atoms): 651 to 2,320 s each on 16 vCPUs (AMD EPYC, AMD EPYC 9755, Intel Xeon, Intel Xeon 6975P-C).", "r²SCAN+rVV10 force constants by finite differences in our DFT code, 2 runs (3 to 16 atoms): 35 to 663 s each on 8 vCPUs (AMD EPYC, Intel Xeon)."]}